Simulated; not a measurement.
{"formula": "C15H16N2O4S", "space_group": "P-1", "property": "electric field gradients and quadrupole couplings", "method": {"name": "r²SCAN+rVV10", "program": "dft", "known_error": "In our tests on 74 crystals, 83 quadrupole couplings of various elements lay typically 10% from the measured ones, and within 25% four times in five, though small ones can be far off."}, "notes": ["The gradients are for atoms at rest. Vzz is the tensor's principal value of largest size. A coupling is the size of eQVzz/h, for the isotope's tabulated quadrupole moment Q (Stone, IAEA, INDC(NDS)-0833, 2021). A site's number counts its element's sites in the structure's order.", "Our tests had no ²H, and no ¹⁴N in a molecule. Where water or a CH₃, NH₃ or NH₄ group turns, a measured coupling is an average, and can be far smaller.", "The remaining notes are on the crystal's structure and ground state.", "In a crystal of molecules, the gap in r²SCAN+rVV10 was typically 35 to 45% narrower than by G₀W₀ in our tests."], "caution": "Some of these results are doubtful; see the notes after them.", "structure": {"cell": {"a": 8.862, "b": 9.368, "c": 9.834, "alpha": 69.36, "beta": 72.02, "gamma": 81.61}, "sites": [["C", "2i", 0.032, 0.3427, 0.3518], ["C", "2i", 0.0659, 0.6601, 0.7483], ["C", "2i", 0.0865, 0.6264, 0.2059], ["C", "2i", 0.1341, 0.1949, 0.3891], ["C", "2i", 0.1514, 0.4692, 0.2787], ["C", "2i", 0.1963, 0.0465, 0.2142], ["C", "2i", 0.2361, 0.2059, 0.4817], ["C", "2i", 0.2221, 0.0534, 0.0542], ["C", "2i", 0.2652, 0.348, 0.4826], ["C", "2i", 0.3008, 0.0748, 0.5703], ["C", "2i", 0.3214, 0.6813, 0.7602], ["C", "2i", 0.3226, 0.293, 0.1436], ["C", "2i", 0.3538, 0.3591, 0.5731], ["C", "2i", 0.3924, 0.0846, 0.6581], ["C", "2i", 0.4181, 0.2274, 0.6594], ["H", "2i", -0.0142, 0.6587, 0.288], ["H", "2i", 0.0462, 0.6431, 0.5434], ["H", "2i", 0.0503, 0.6286, 0.1088], ["H", "2i", 0.0606, 0.0968, 0.4507], ["H", "2i", 0.1293, 0.9871, 0.0567], ["H", "2i", 0.1781, 0.7087, 0.1689], ["H", "2i", 0.2177, 0.1693, -0.0229], ["H", "2i", 0.279, 0.9651, 0.5672], ["H", "2i", 0.2707, 0.7602, 0.8232], ["H", "2i", 0.3356, 0.5672, 0.8386], ["H", "2i", 0.3367, -0.0009, 0.0136], ["H", "2i", 0.367, 0.5105, 0.1048], ["H", "2i", 0.3714, 0.4711, 0.5729], ["H", "2i", 0.4343, 0.7195, 0.6784], ["H", "2i", 0.4433, 0.9822, 0.7258], ["H", "2i", 0.4887, 0.2364, 0.7283], ["O", "2i", 0.0124, 0.653, 0.8794], ["O", "2i", 0.1364, 0.9377, 0.3208], ["O", "2i", 0.2195, 0.6764, 0.6724], ["O", "2i", 0.2078, 0.4817, 0.3967], ["N", "2i", 0.2297, 0.1735, 0.2445], ["N", "2i", 0.2872, 0.4268, 0.1694], ["S", "2i", 0.4812, 0.2732, 0.0032]], "relaxed_in": "r²SCAN+rVV10", "starting_structure": "a measured one from the Crystallography Open Database"}, "values": {"sites": {"C1": {"Vzz_1e21_V_per_m2": -1.0, "asymmetry": 0.5}, "C2": {"Vzz_1e21_V_per_m2": -3.27, "asymmetry": 0.97}, "C3": {"Vzz_1e21_V_per_m2": 1.32, "asymmetry": 0.37}, "C4": {"Vzz_1e21_V_per_m2": 3.26, "asymmetry": 0.66}, "C5": {"Vzz_1e21_V_per_m2": -3.56, "asymmetry": 0.9}, "C6": {"Vzz_1e21_V_per_m2": 3.79, "asymmetry": 0.91}, "C7": {"Vzz_1e21_V_per_m2": 1.4, "asymmetry": 0.85}, "C8": {"Vzz_1e21_V_per_m2": 1.38, "asymmetry": 0.23}, "C9": {"Vzz_1e21_V_per_m2": -3.54, "asymmetry": 0.27}, "C10": {"Vzz_1e21_V_per_m2": 2.98, "asymmetry": 0.2}, "C11": {"Vzz_1e21_V_per_m2": 5.06, "asymmetry": 0.03}, "C12": {"Vzz_1e21_V_per_m2": 2.42, "asymmetry": 0.73}, "C13": {"Vzz_1e21_V_per_m2": 2.27, "asymmetry": 0.32}, "C14": {"Vzz_1e21_V_per_m2": 2.58, "asymmetry": 0.08}, "C15": {"Vzz_1e21_V_per_m2": 3.25, "asymmetry": 0.05}, "H1": {"Vzz_1e21_V_per_m2": 2.8, "asymmetry": 0.04, "isotope": "2H", "quadrupole_coupling_size_MHz": 0.193, "highest_NQR_line_MHz": 0.147}, "H2": {"Vzz_1e21_V_per_m2": 2.61, "asymmetry": 0.04, "isotope": "2H", "quadrupole_coupling_size_MHz": 0.18, "highest_NQR_line_MHz": 0.137}, "H3": {"Vzz_1e21_V_per_m2": 2.68, "asymmetry": 0.03, "isotope": "2H", "quadrupole_coupling_size_MHz": 0.185, "highest_NQR_line_MHz": 0.14}, "H4": {"Vzz_1e21_V_per_m2": 2.73, "asymmetry": 0.03, "isotope": "2H", "quadrupole_coupling_size_MHz": 0.188, "highest_NQR_line_MHz": 0.143}, "H5": {"Vzz_1e21_V_per_m2": 2.81, "asymmetry": 0.03, "isotope": "2H", "quadrupole_coupling_size_MHz": 0.194, "highest_NQR_line_MHz": 0.147}, "H6": {"Vzz_1e21_V_per_m2": 2.8, "asymmetry": 0.05, "isotope": "2H", "quadrupole_coupling_size_MHz": 0.193, "highest_NQR_line_MHz": 0.148}, "H7": {"Vzz_1e21_V_per_m2": 2.82, "asymmetry": 0.05, "isotope": "2H", "quadrupole_coupling_size_MHz": 0.195, "highest_NQR_line_MHz": 0.149}, "H8": {"Vzz_1e21_V_per_m2": 2.83, "asymmetry": 0.07, "isotope": "2H", "quadrupole_coupling_size_MHz": 0.195, "highest_NQR_line_MHz": 0.15}, "H9": {"Vzz_1e21_V_per_m2": 2.76, "asymmetry": 0.09, "isotope": "2H", "quadrupole_coupling_size_MHz": 0.191, "highest_NQR_line_MHz": 0.147}, "H10": {"Vzz_1e21_V_per_m2": 2.68, "asymmetry": 0.1, "isotope": "2H", "quadrupole_coupling_size_MHz": 0.186, "highest_NQR_line_MHz": 0.144}, "H11": {"Vzz_1e21_V_per_m2": 2.74, "asymmetry": 0.03, "isotope": "2H", "quadrupole_coupling_size_MHz": 0.189, "highest_NQR_line_MHz": 0.144}, "H12": {"Vzz_1e21_V_per_m2": 2.95, "asymmetry": 0.21, "isotope": "2H", "quadrupole_coupling_size_MHz": 0.204, "highest_NQR_line_MHz": 0.163}, "H13": {"Vzz_1e21_V_per_m2": 2.87, "asymmetry": 0.06, "isotope": "2H", "quadrupole_coupling_size_MHz": 0.198, "highest_NQR_line_MHz": 0.152}, "H14": {"Vzz_1e21_V_per_m2": 2.77, "asymmetry": 0.09, "isotope": "2H", "quadrupole_coupling_size_MHz": 0.191, "highest_NQR_line_MHz": 0.147}, "H15": {"Vzz_1e21_V_per_m2": 2.85, "asymmetry": 0.07, "isotope": "2H", "quadrupole_coupling_size_MHz": 0.197, "highest_NQR_line_MHz": 0.151}, "H16": {"Vzz_1e21_V_per_m2": 2.86, "asymmetry": 0.06, "isotope": "2H", "quadrupole_coupling_size_MHz": 0.198, "highest_NQR_line_MHz": 0.151}, "O1": {"Vzz_1e21_V_per_m2": -15.0, "asymmetry": 0.06, "isotope": "17O", "quadrupole_coupling_size_MHz": 9.31, "highest_NQR_line_MHz": 2.79}, "O2": {"Vzz_1e21_V_per_m2": -16.3, "asymmetry": 0.11, "isotope": "17O", "quadrupole_coupling_size_MHz": 10.1, "highest_NQR_line_MHz": 3.02}, "O3": {"Vzz_1e21_V_per_m2": 15.2, "asymmetry": 0.34, "isotope": "17O", "quadrupole_coupling_size_MHz": 9.38, "highest_NQR_line_MHz": 2.75}, "O4": {"Vzz_1e21_V_per_m2": 16.9, "asymmetry": 0.81, "isotope": "17O", "quadrupole_coupling_size_MHz": 10.4, "highest_NQR_line_MHz": 2.85}, "N1": {"Vzz_1e21_V_per_m2": -8.56, "asymmetry": 0.08, "Vzz_axis": "at 87° to its shortest bond (to C)", "isotope": "14N", "quadrupole_coupling_size_MHz": 4.23, "highest_NQR_line_MHz": 3.26}, "N2": {"Vzz_1e21_V_per_m2": -7.43, "asymmetry": 0.41, "Vzz_axis": "at 90° to the line to its nearest atom, an H", "isotope": "14N", "quadrupole_coupling_size_MHz": 3.67, "highest_NQR_line_MHz": 3.13}, "S": {"Vzz_1e21_V_per_m2": 20.8, "asymmetry": 0.68, "isotope": "33S", "quadrupole_coupling_size_MHz": 34.9, "highest_NQR_line_MHz": 18.7}}}, "ground_state": {"method": "r²SCAN+rVV10", "program": "dft", "energy_above_hull_meV_per_atom": 203, "magnetic_order": "none"}, "notes_on_the_results": {"notes": ["By Löwdin's projections, N1's p orbital along the axis of Vzz holds 1.57 electrons, and the two across it 1.18 each on average; N2's p orbital along the axis of Vzz holds 1.58 electrons, and the two across it 1.24 each on average. These counts move charge from anions to cations, so they compare only between sites with like neighbours, and to about 0.03 electron. In our tests such counts followed large changes of a gradient, but not always those of about 10%.", "Where the asymmetry is near 1, Vzz's sign and axis say little."]}, "run_times": {"this_property": ["r²SCAN+rVV10 single point with electric field gradients (76 atoms, 60 k-points): 42 s on 16 vCPUs (Intel Xeon).", "r²SCAN+rVV10 single point (76 atoms, 60 k-points): 30 s on 16 vCPUs (AMD EPYC).", "Together these used 19 vCPU-minutes."]}}